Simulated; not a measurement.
{"formula": "ScPd5Al", "space_group": "P4/mmm", "property": "relaxed structure and formation energy", "method": {"name": "r²SCAN", "program": "dft", "known_error": "On alloys and other crystals with few anions or none in our tests, it missed measured formation enthalpies by 0.05 eV per atom and volumes by 1.5% on average. Its competing phases and elements may have used any of our builds. Put on one zero, their energies agreed within 0.13 meV per atom in nine of ten, but about one magnetic run in fifty ended in another state."}, "notes": ["A learned potential took the relaxation's first steps, and DFT finished it. No distortion of lower symmetry was looked for, except any that an order of spins or orbitals brings, so the crystal may be unstable against one.", "The hull is built from a list of measured and predicted phases of these elements, in the same method. Most of those were relaxed by a learned potential and then loosely by DFT, which in a few left the potential's cell as it was.", "In our tests the cohesive energies of 22 transition metals missed by 0.4 eV per atom on average, and a compound carries its elements' errors in proportion.", "The states at the Fermi level are averaged over about 0.1 eV.", "A label such as Pd1 counts that element's sites, in the structure's order.", "The formation energy is relative to hcp Sc (ferromagnetic in r²SCAN, unlike the real metal; the moments lower that metal by about 40 meV per Sc atom), fcc Pd (ferromagnetic in r²SCAN, unlike the real metal; the moments lower that metal by about 10 meV per Pd atom) and fcc Al.", "Our list of phases has no other structure of this formula, so none was compared."], "values": {"formation_energy_eV_per_atom": -0.778, "energy_above_hull_meV_per_atom": 73, "cohesive_energy_eV_per_atom": 4.8, "band_gap_eV": 0.0, "states_at_fermi_level_per_eV_per_atom": 0.34, "unenhanced_sommerfeld_coefficient_mJ_per_K2_per_mol_of_atoms": 0.8, "density_g_per_cm3": 9.0, "volume_Å3_per_atom": 15.91, "magnetic_order": "none", "dimensions_of_bonding": 3, "is_polar": false, "nearest_neighbours_Å": {"Pd–Al": 2.49, "Pd–Pd": 2.82, "Sc–Pd": 2.82}, "neighbours": {"Sc": "12 Pd (8 at 2.82 and 4 at 2.84 Å) [cuboctahedron]", "Pd1": "8 Pd at 2.82 Å and 4 Sc at 2.84 Å [cuboctahedron]", "Pd2": "2 Al at 2.49 Å (107° apart), 2 Sc at 2.82 Å and 7 Pd (2 at 2.82, 4 at 2.84 and 1 at 2.96 Å)", "Al": "8 Pd at 2.49 Å [cube]"}, "lowest_mixture_of_other_formulas": [{"formula": "ScPd3", "space_group": "Pm-3m", "share_of_atoms": 0.571, "formation_energy_eV_per_atom": -0.867, "structure_is_from": "the Materials Project"}, {"formula": "Pd2Al", "space_group": "Pnma", "share_of_atoms": 0.429, "formation_energy_eV_per_atom": -0.828, "structure_is_from": "the Materials Project"}], "energy_above_that_mixture_meV_per_atom": 73}, "structure": {"cell": {"a": 4.015, "c": 6.909}, "sites": [["Sc", "1a", 0, 0, 0], ["Pd", "1c", 0.5, 0.5, 0], ["Pd", "4i", 0, 0.5, 0.2857], ["Al", "1d", 0.5, 0.5, 0.5]], "relaxed_in": "r²SCAN", "before_relaxation": {"source": "a calculated one from the Alexandria database", "space_group": "P4/mmm", "cell": {"a": 4.067, "c": 6.921}, "sites": [["Sc", "1a", 0, 0, 0], ["Pd", "1c", 0.5, 0.5, 0], ["Pd", "4i", 0, 0.5, 0.2858], ["Al", "1d", 0.5, 0.5, 0.5]]}}, "notes_on_the_results": {"notes": ["No lower state came from starting with parallel spins."]}, "run_times": {"relaxation_and_ground_state": ["The learned potential PET-MAD, first guess at the structure, which DFT may not use (7 atoms): 18 s on 4 vCPUs (Intel Xeon).", "r²SCAN single point, 5 runs (7 atoms): from 5 s (294 k-points, light settings) to 9 s (720 k-points) on 4 vCPUs (AMD EPYC), summing to 35 s.", "r²SCAN relaxation (7 atoms, 384 k-points, 4 steps): 10 s on 4 vCPUs (AMD EPYC).", "r²SCAN single point with band energies (7 atoms, 384 k-points, bands at 193 k-points): 11 s on 4 vCPUs (AMD EPYC).", "Together these used 4.9 vCPU-minutes."]}}